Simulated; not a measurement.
{"formula": "SrSn3S4", "space_group": "Pm", "property": "relaxed structure and formation energy", "method": {"name": "r²SCAN+rVV10", "program": "dft"}, "notes": ["The values with spin–orbit coupling rest on a further run, with no atom moved. All the others leave it out.", "The hull is built from a list of measured and predicted phases of these elements, in the same method. Most of those were relaxed by a learned potential and then loosely by DFT, which in a few left the potential's cell as it was.", "A label such as Sn1 counts that element's sites, in the structure's order.", "The formation energy is relative to fcc Sr (ferromagnetic in r²SCAN+rVV10, unlike the real metal; the moments lower that metal by about 8 meV per Sr atom), grey Sn and orthorhombic S₈.", "The gap in r²SCAN+rVV10 is typically 20 to 30% too narrow, by our tests."], "caution": "Some of these results are doubtful; see the notes after them.", "values": {"formation_energy_eV_per_atom": -0.978, "energy_above_hull_meV_per_atom": 39, "cohesive_energy_eV_per_atom": 4.06, "band_gap_eV": 1.3, "gap_is_direct": false, "least_direct_gap_eV": 1.34, "density_g_per_cm3": 4.84, "volume_Å3_per_atom": 24.55, "magnetic_order": "none", "formation_energy_with_spin_orbit_eV_per_atom": -0.97, "band_gap_with_spin_orbit_eV": 1.22, "least_direct_gap_with_spin_orbit_eV": 1.24, "dimensions_of_bonding": 3, "is_polar": true, "nearest_neighbours_Å": {"Sn–S": 2.47, "Sr–S": 2.99}, "neighbours": {"Sr": "7 S at 2.99 to 3.49 Å and 2 Sn at 3.45 Å", "Sn1": "5 S (1 at 2.64, 2 at 2.85 and 2 at 2.99 Å) [1 more S at 3.55 Å]", "Sn2": "5 S (1 at 2.47, 2 at 2.65 and 2 at 3.22 Å) [SnS₃ trigonal pyramid; 1 more S at 3.73 Å]", "Sn3": "5 S (1 at 2.56, 2 at 2.74 and 2 at 3.17 Å) [1 more S at 3.45 Å]", "S1": "5 Sn (1 at 2.64, 2 at 2.74 and 2 at 3.22 Å) and 1 Sr at 3.34 Å", "S2": "4 Sn (2 at 2.65 and 2 at 3.17 Å, the nearest two 103° apart) and 2 Sr at 3.04 and 3.49 Å", "S3": "3 Sn (1 at 2.56 and 2 at 2.85 Å) and 2 Sr at 3.04 Å", "S4": "3 Sn (1 at 2.47 and 2 at 2.99 Å) and 2 Sr at 2.99 Å"}, "shortest_distances_of_other_pairs_Å": {"Sn–Sn": 3.55}, "lowest_mixture_of_other_formulas": [{"formula": "SnS", "space_group": "Pnma", "share_of_atoms": 0.5, "formation_energy_eV_per_atom": -0.522, "structure_is_from": "the Materials Project"}, {"formula": "SrSnS2", "space_group": "P2_1/c", "share_of_atoms": 0.5, "formation_energy_eV_per_atom": -1.512, "structure_is_by_analogy": true}], "energy_above_that_mixture_meV_per_atom": 39}, "structure": {"cell": {"a": 6.173, "b": 4.136, "c": 8.288, "beta": 111.85}, "sites": [["Sr", "1a", 0, 0, 0], ["Sn", "1a", 0.4465, 0, 0.5066], ["Sn", "1b", 0.4094, 0.5, -0.0634], ["Sn", "1b", 0.8704, 0.5, 0.4354], ["S", "1a", 0.116, 0, 0.6371], ["S", "1a", 0.6066, 0, 0.1368], ["S", "1b", 0.1704, 0.5, 0.2889], ["S", "1b", 0.6764, 0.5, 0.776]], "relaxed_in": "r²SCAN+rVV10", "before_relaxation": {"source": "a calculated one from the Alexandria database", "space_group": "Pm", "cell": {"a": 7.114, "b": 4.17, "c": 7.596, "beta": 109.71}, "sites": [["Sr", "1a", 0, 0, 0], ["Sn", "1a", 0.4782, 0, 0.5128], ["Sn", "1b", 0.5075, 0.5, 0.0009], ["Sn", "1b", 0.9861, 0.5, 0.4878], ["S", "1a", 0.2091, 0, 0.7046], ["S", "1a", 0.715, 0, 0.2111], ["S", "1b", 0.2233, 0.5, 0.2804], ["S", "1b", 0.7205, 0.5, 0.7751]]}}, "notes_on_the_results": {"notes": ["DFT reaches this structure both by itself and after a learned potential has taken the relaxation's first steps. No distortion of lower symmetry was looked for, except any that an order of spins or orbitals brings, so the crystal may be unstable against one.", "The crystal's relaxation moved far from the starting structure.", "Through its 7 S, Sr shares edges with 2 Sr and 8 Sn, and corners with 2 Sr and 9 Sn. Through its 5 S, Sn1 shares edges with 2 Sr and 6 Sn, and corners with 5 Sr. Through its 5 S, Sn2 shares edges with 4 Sr and 6 Sn, and corners with 4 Sn (Sn–S–Sn 169°). Through its 5 S, Sn3 shares edges with 2 Sr and 6 Sn, and corners with 4 Sr and 4 Sn (Sn–S–Sn 169°).", "Another structure of this formula, one from OQMD in space group Pm too but with its atoms arranged differently, lies 6 meV per atom below the crystal. That structure has a formation energy of −0.985 eV per atom and 24.9 Å³ per atom, and is listed with 8 atoms in its primitive cell. On its own mesh of k-points, that structure's gap is 1.1 eV in r²SCAN+rVV10.", "No moments survive from a start with parallel spins.", "The band gap is indirect, from Γ to a point near k = (0.18, 0, −0.27). At their nearest, the two edges' k-points lie 0.23 Å⁻¹ apart. The least direct gap lies at a point near k = (0.15, 0, −0.23). Here k is in the reciprocal axes of the conventional cell."], "on_the_method": {"known_error": "On compounds with a large volume per atom in our tests, it missed measured formation enthalpies by 0.06 eV per atom and volumes by 1.7% on average. Its competing phases and elements may have used any of our builds. Put on one zero, their energies agreed within 0.13 meV per atom in nine of ten, but about one magnetic run in fifty ended in another state."}}, "run_times": {"relaxation_and_ground_state": ["The learned potential PET-MAD, first guess at the structure, which DFT may not use (8 atoms): 18 s on 4 vCPUs (Intel Xeon).", "r²SCAN+rVV10 single point, 4 runs (8 atoms): from 7 s (36 k-points) to 18 s (210 k-points) on 4 vCPUs (AMD EPYC), summing to 52 s.", "r²SCAN+rVV10 relaxation, 3 runs (8 atoms, 50 k-points): from 9 s (2 steps) to 25 s (10 steps) on 4 vCPUs (AMD EPYC), summing to 53 s.", "r²SCAN+rVV10 single point with band energies (8 atoms, 50 k-points, bands at 120 k-points): 9 s on 16 vCPUs (AMD EPYC).", "r²SCAN+rVV10 single point with band energies, 2 runs (8 atoms, 50 k-points): 10 s (bands at 17 k-points) and 11 s (bands at 22 k-points) on 4 vCPUs (AMD EPYC).", "r²SCAN+rVV10+SOC single point with band energies (8 atoms, 36 k-points, bands at 13 k-points): 9 s on 16 vCPUs (AMD EPYC).", "Together these used 14 vCPU-minutes."]}}